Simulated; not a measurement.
{"step": "SiCl2CH3* → SiClCH3* + Cl*", "face": "Ti₅Si₃(0001)", "about": "Part of a network of reactions for the thermal atomic layer deposition of Ti5Si3 on itself. The slab was cut from the crystal at rev-vdW-DF2's lattice (a = 7.444, c = 5.105 Å), and is 7.7 Å thick, with its lowest 53% of atoms held and Si and Ti outermost. In rev-vdW-DF2 it had the lowest surface energy of 13 endings of 3 low-index faces that aren't polar, each in its smallest cell, at chemical potentials midway between those of the film's equilibria with its two neighbouring solids. It's a magnet in rev-vdW-DF2, with up to 0.3 μB on an atom, and the learned potentials that proposed its structures take no spin. In rev-vdW-DF2's tests of this slab with Cl, CO and an adatom, a finer k-mesh than the energies' moved an energy of adsorption by up to 0.005 eV (0.2%), and more held layers by 0.08 eV (3.8%), where the percentages are of those energies' mean size. The moments lie in the slab's held underside, and the calculated crystal has none. They vary by a few μB a cell with the method and the k-mesh, at little cost in energy. r²SCAN+rVV10 would make the clean slab a stronger magnet, and 10 meV an atom lower than without spin, but that state isn't used.", "method": "Plane-wave PAW DFT in our DFT code. rev-vdW-DF2 made the structures and vibrations, from starts that learned potentials proposed, and r²SCAN+rVV10, optB88-vdW and RPBE are single points on those structures. optB88-vdW is close kin to rev-vdW-DF2, so their agreement shows little, and RPBE has no dispersion, so it binds large fragments too weakly. A star marks what is adsorbed. Each fragment is alone in its cell on a clean face, where a film that grows is crowded and rough. Energies are electronic, with no zero-point energy unless they say so. The slab is Ti54Si36, with its lowest 48 atoms held, in a cell of 1.44 nm² by 25 Å, with a dipole correction. Its k-mesh is 2×2 shifted for structures and 3×3 shifted for energies, which are extrapolated from a Gaussian smearing of 0.2 eV. Each energy had a search for lower electronic states. rev-vdW-DF2's also tested for a magnet, and the other methods have spin only where it found one. Wavenumbers are with the slab held still, so by the reduced mass the stretch of a bond to one of its atoms is too low, by up to about half where that atom is much the lighter. Reactants and products are each at their lowest found, and apart, from runs that aren't among those timed here. Atoms count as bonded within 1.22 times the sum of their covalent radii plus 0.1 Å, and hollows of different stacking aren't told apart.", "search": "The learned potential PET-MAD began 18 scans and 40 guesses with the bonds half made, and refined the lowest, which it also tried at 24 other places. Another learned potential climbed from 32 copies of the lowest tops. DFT tried 4 of the lowest paths, and a lower one may exist. Moves between sites and conformers are taken to be faster than the step. One calculator jumped between all these structures, which is the likely cause of any warning on its trajectory's energy.", "known_errors": ["Against 15 barriers of small molecules on Ru, Rh, Ir and NiAl, derived from measurements (three are those of functionals that match molecular beams, one of them RPBE), the mean absolute error was 0.41 eV (46% of the mean size) in rev-vdW-DF2, 0.50 (55%) in r²SCAN+rVV10, 0.35 (39%) in optB88-vdW and 0.16 (18%) in RPBE. On average rev-vdW-DF2 put the 7 from the gas 0.56 eV (77%) too low, the 5 splittings on the surface 0.29 eV (31%) too low and the 3 recombinations 0.28 eV (22%) too high. In rev-vdW-DF2, 29 differences between them of over 0.2 eV (0.87 on average) were 58% off, and 86% had the right sign. So rev-vdW-DF2 missed our pass mark (0.2 eV and 25%, with differences under 50% off and 85% right in sign). RPBE met it. Trends between faces are barely tested. No measured case had a halogen, a precursor or a large ligand, or was on Mo or a silicide.", "A random 162 steps were searched again on PET-MAD alone, about three times as hard and from another seed. In rev-vdW-DF2 its top was over 0.1 eV lower (about 14% of a typical barrier) in 24, and that much higher in 11. Only 10 of the lower ones were converged saddles that lead to the products, and those were at most 0.5 eV lower.", "As a test of the program alone, VASP made r²SCAN+rVV10 single points on the same structures for 1099 steps of smaller fragments without spin. Its barriers differed from our DFT code's by a mean 0.004 eV (0.6% of their mean size), and by at most 0.03."], "outcome": "In DFT a rough band between a minimum of the reactants and one of the products showed no saddle above both, so the top is the highest minimum on it.", "top_above_the_reactants_eV": {"rev-vdW-DF2": 0.64, "r²SCAN+rVV10": 0.75, "optB88-vdW": 0.56, "RPBE": 0.48, "range": "0.27 eV, 44% of their mean size (0.19 eV without RPBE)"}, "reaction_energy_eV": {"rev-vdW-DF2": -1.19, "r²SCAN+rVV10": -1.18, "optB88-vdW": -1.18, "RPBE": -1.0, "range": "0.19 eV, 17% of their mean size (0.01 eV without RPBE)", "signs": "agree"}, "rates": {"about": "By transition-state theory, at kT/h over the highest in free energy of the top and the two sides, with no tunnelling, diffusion or count of equivalent paths. Where two fragments meet, a constant is per site, and is to be multiplied by both coverages. The adsorbate's atoms vibrate harmonically on a rigid slab, with imaginary modes and those under 50 cm⁻¹ raised to that, which understates the entropy of what is loosely bound.", "°C": [200, 300, 400], "forward": {"rev-vdW-DF2_zero_point_change_to_the_top_eV": -0.01, "rev-vdW-DF2_prefactor_over_the_top_at_300_°C_per_s": "9.7e+13", "log10_rate_constant_per_s": {"rev-vdW-DF2": [7.2, 8.5, 9.4], "r²SCAN+rVV10": [6.1, 7.6, 8.6], "optB88-vdW": [8.1, 9.2, 10.0], "RPBE": [8.9, 9.9, 10.6], "range": [2.8, 2.3, 2.0], "range_without_RPBE": [2.0, 1.6, 1.4]}}, "backward": {"rev-vdW-DF2_zero_point_change_to_the_top_eV": 0.0, "rev-vdW-DF2_prefactor_over_the_top_at_300_°C_per_s": "1.8e+14", "log10_rate_constant_per_s": {"rev-vdW-DF2": [-5.4, -1.8, 0.7], "r²SCAN+rVV10": [-6.4, -2.7, -0.1], "optB88-vdW": [-4.4, -1.0, 1.3], "RPBE": [-1.6, 1.3, 3.3], "range": [4.8, 4.0, 3.4], "range_without_RPBE": [2.0, 1.7, 1.4]}}}, "in_rev-vdW-DF2": {"apart": {"SiCl2CH3*": "Si to 3 Ti; Cl to 1 Ti (×2)", "SiClCH3*": "C to 1 Ti; H to 1 Ti; Si to 3 Ti; Cl to 1 Ti", "Cl*": "Cl to 3 Ti"}, "along_the_path": {"before": {"eV_against_the_top_on_the_structures_mesh": -0.59, "parting_Si5–Cl6_Å": 2.2, "bonded": "Si to 3 Ti; Cl to 1 Ti (×2)"}, "top": {"eV_against_the_top_on_the_structures_mesh": 0.0, "parting_Si5–Cl6_Å": 3.89, "bonded": "Si to 1 Si and 2 Ti; Cl to 1 Ti (×2)"}, "after": {"eV_against_the_top_on_the_structures_mesh": 0.0, "parting_Si5–Cl6_Å": 3.89, "bonded": "Si to 1 Si and 2 Ti; Cl to 1 Ti (×2)"}}, "at_the_top": {"bonds_to_the_slab_Å": {"Si5–Si(s)": [2.46], "Si5–Ti(s)": [2.49, 2.87], "Cl6–Ti(s)": [2.24], "Cl7–Ti(s)": [2.45]}, "own_bonds_Å": {"C1–H2": 1.1, "C1–H3": 1.1, "C1–H4": 1.1, "C1–Si5": 1.89, "Si5–Cl7": 2.28}, "bader_charge_e": -1.03, "bader_charges_e": {"C1": -0.7, "H2": 0.03, "H3": 0.03, "H4": 0.03, "Si5": 0.86, "Cl6": -0.59, "Cl7": -0.69}, "work_function_eV": {"clean": 4.54, "with_it": 4.68}, "d_band_centre_of_the_bonded_atoms_when_clean_eV": 0.95, "moment_of_the_cell_μB": {"clean": 2.07, "with_it": 1.01}, "largest_move_of_a_slab_atom_Å": 0.38, "wavenumbers_cm-1": "61 71 74 88 99 145 172 190 207 252 294 319 662 728 767 1211 1391 1398 2939 3020 3031", "structure_Å": "C1 0.00 0.00 3.28; H2 0.14 -1.09 3.38; H3 0.97 0.48 3.08; H4 -0.41 0.39 4.22; Si5 -1.17 0.41 1.86; Cl6 -4.71 1.94 2.39; Cl7 -2.78 -1.10 2.43; Ti(s) -2.77 -1.06 -0.02; Ti(s) -1.25 1.75 -0.24; Si(s) -0.21 -0.65 -0.14; Ti(s) -4.43 1.81 0.17"}}, "doubts": ["Some of these results are doubtful; see the notes after them."], "notes_on_the_results": {"doubts": ["SiCl2CH3* has no spin in r²SCAN+rVV10, which would make the slab a stronger magnet. Its energy includes rev-vdW-DF2's change with spin less the clean slab's, of -0.01 eV.", "SiCl2CH3* had the program's warning on its electronic state: unconfirmed state.", "SiClCH3* has no spin in r²SCAN+rVV10, which would make the slab a stronger magnet. Its energy includes rev-vdW-DF2's change with spin less the clean slab's, of -0.01 eV.", "SiClCH3* had the program's warning on its electronic state: unconfirmed state.", "Cl* has no spin in r²SCAN+rVV10, which would make the slab a stronger magnet. Its energy includes rev-vdW-DF2's change with spin less the clean slab's, of -0.03 eV.", "Cl* had the program's warning on its electronic state: unconfirmed state.", "The top has no spin in r²SCAN+rVV10, which would make the slab a stronger magnet. Its energy includes rev-vdW-DF2's change with spin less the clean slab's, of -0.02 eV.", "The top had the program's warning on its electronic state: unconfirmed state."]}, "run_times": ["a search for a fragment's poses with the learned potential PET-MAD (97 atoms): 605 s on 16 vCPUs (AMD EPYC).", "a search for a step's saddles with the learned potential PET-MAD (97 atoms): 1,686 s on 16 vCPUs (AMD EPYC).", "rev-vdW-DF2 search for a saddle and its ends in our DFT code, with the learned potential PET-MAD choosing the steps, 2 runs (97 atoms): 1,398 to 20,579 s each on 16 vCPUs (Intel Xeon).", "rev-vdW-DF2 relaxation of a slab in our DFT code (90 atoms): 360 s on 16 vCPUs (AMD EPYC).", "rev-vdW-DF2 single point on a slab in our DFT code, with a search for lower electronic states, 5 runs (90 to 97 atoms): 38 to 9,352 s each on 16 vCPUs (AMD EPYC, Intel Xeon).", "r²SCAN+rVV10 single point on a slab in our DFT code, with a search for lower electronic states, 2 runs (90 to 97 atoms): 334 to 342 s each on 16 vCPUs (Intel Xeon).", "optB88-vdW single point on a slab in our DFT code, with a search for lower electronic states, 2 runs (90 to 97 atoms): 889 to 1,056 s each on 16 vCPUs (AMD EPYC).", "RPBE single point on a slab in our DFT code, with a search for lower electronic states, 2 runs (90 to 97 atoms): 1,175 to 2,612 s each on 16 vCPUs (AMD EPYC, Intel Xeon).", "searches for saddles and their ends with a learned potential, and not DFT (97 atoms): 28 s on one shared H100.", "rev-vdW-DF2 force constants of an adsorbate by finite differences in our DFT code, 2 runs (97 atoms): 1,035 to 1,950 s each on 16 vCPUs (AMD EPYC, Intel Xeon)."]}